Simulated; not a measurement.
{"formula": "Sr2VN3", "space_group": "C2/c", "property": "point defect", "of": {"defect": "interstitial H"}, "method": {"name": "DD-RSH-CAM supercell at one k-point, with the atoms held where r²SCAN left them after a search in PBEsol, and corrected for its size", "program": "Our DFT code for the hybrid's energies, with VASP 6.6.1 for the search and the defect's orbitals, our DFT code for the band gap and the permittivities, and pydefect 0.10.1 for the correction", "known_error": "Hydrogen's levels were 0.13 eV from measured ones on average in eight semiconductors. Those checks against measurement, and any on this hybrid's levels in the notes, took its energies from VASP, and weren't repeated with our DFT code's, which are used here."}, "notes": ["Charges from +1 to −1 were calculated, in a supercell of 72 atoms whose images lie 10.2 Å apart. There, at one mean-value k-point, away from Γ, VASP relaxed eleven defect structures with PBEsol, and then, with r²SCAN, the best at each charge that the defect held. A relaxation stops, often at its first step in the second functional, once it is predicted to gain under 4 meV more in the first or 8 meV in the second, and that gain is counted. One that runs out of steps may have up to 50 meV left. The size correction (after Kumagai and Oba) uses a static permittivity of 15 to 25 by axis.", "Only its likeliest places were calculated, so a lower one may have been missed. Only the nearest neighbours are listed, so longer bonds may be left out.", "The remaining notes are on the crystal's structure and ground state.", "The gap in r²SCAN is typically 20 to 30% too narrow, by our tests."], "caution": "Some of these results are doubtful; see the notes after them.", "structure": {"cell": {"a": 5.703, "b": 10.987, "c": 12.296, "beta": 90.75}, "sites": [["Sr", "8f", 0.2456, 0.1109, 0.4228], ["Sr", "8f", 0.2464, 0.1973, 0.8539], ["V", "8f", 0.2449, 0.4978, 0.3359], ["N", "4e", 0, 0.0237, 0.25], ["N", "4e", 0, 0.5516, 0.25], ["N", "8f", 0.2239, 0.3399, 0.3666], ["N", "8f", 0.2394, 0.0894, 0.0467]], "relaxed_in": "r²SCAN", "starting_structure": "a calculated one from the Materials Project"}, "values": {"host_band_gap_eV": 3.05, "stable_charges": [1, 0, -1], "transition_levels": [{"charges": "+1/0", "above_valence_band_eV": 2.16, "below_conduction_band_eV": 0.9}, {"charges": "0/-1", "above_valence_band_eV": 2.67, "below_conduction_band_eV": 0.38}]}, "ground_state": {"method": "r²SCAN", "program": "our DFT code", "energy_above_hull_meV_per_atom": 0, "magnetic_order": "none"}, "notes_on_the_results": {"notes": ["VASP then ran DD-RSH-CAM on four of the defect's structures and on the perfect cell, with the atoms held. Those are the states that were stable in r²SCAN or might become so, and the hybrid hasn't tested any other charge. The valence-band top is the perfect cell's highest level, moved by r²SCAN's step from its k-point to the true top, and the gap of 3.1 eV is DD-RSH-CAM's by our DFT code. DD-RSH-CAM's share of exact exchange falls from 100% at short range to 16% at long range, which is the inverse of the crystal's electronic permittivity, and is half way between at 0.4 Å. Where a band edge is made of d levels whose shell isn't full, DD-RSH-CAM's gap can be far too wide: by 1 to 3 eV in the monoxides from MnO to NiO (Liu et al., 2020, J. Phys.: Condens. Matter 32, 015502). In our tests it is 0.7 eV too wide in TiO₂, whose shell is empty, and in LiCoO₂, whose cobalt has no moment, it is 6.5 eV where HSE06 gives 4.2. Our DFT code then ran each of VASP's DD-RSH-CAM supercells again, with its own PAW files, starting from VASP's spins, and sought no other spin. The hybrid's energies and forces, the potentials for its size corrections and the perfect cell's levels are all our DFT code's. VASP's runs give only the shapes and heights of the defect's orbitals, which decide whether a state counts, and the atoms' shares of the spin.", "As the Fermi level rises through the gap, the defect's charge goes from +1 to 0, then −1. (+1/0) lies 2.16 eV above the valence-band top and 0.90 eV below the conduction-band bottom. (0/−1) lies 2.67 eV above the valence-band top and 0.38 eV below the conduction-band bottom.", "Counting from the valence-band top, the study from r²SCAN's energies, in HSE06's gap of 2.5 eV, has (+1/−1) at 2.05 eV. That puts (+1/−1) 0.49 eV below HSE06's conduction-band bottom.", "At a charge of +1, it has 1 N at 1.04 Å. At a charge of 0, with one unpaired electron and 79% of the atoms' spin on one V, it has 1 N at 1.04 Å. At a charge of −1, it has 4 Sr at 2.24 to 2.29 Å and 4 N at 2.52 to 2.70 Å.", "At a charge of 0, DD-RSH-CAM leaves a force of 0.9 eV/Å, net of any in the perfect cell, on an atom, so that state might gain up to some tenths of an eV by relaxing."]}, "run_times": {"this_property": ["Our DFT code, r²SCAN DFPT permittivity and Born charges with their ground state (24 atoms, 48 k-points, further k-points of its own for the field's response): 57 s on 16 vCPUs (AMD EPYC).", "Our DFT code, RPA@r²SCAN dielectric matrix at one q-point with its ground state (24 atoms, 3 k-points, 1,607 empty bands, 150 eV screening cutoff): 56 s on 16 vCPUs (AMD EPYC).", "Our DFT code, DD-RSH-CAM single point (24 atoms, 30 k-points): 1.7 min on 16 vCPUs (AMD EPYC).", "Our DFT code, DD-RSH-CAM's screened stand-in single point with band energies (24 atoms, 30 k-points, bands at 5 k-points): 4.5 min on 16 vCPUs (AMD EPYC).", "Our DFT code, r²SCAN single point (24 atoms, 30 k-points): 16 s on 4 vCPUs (AMD EPYC).", "Our DFT code, HSE06 single point with band energies (24 atoms, 30 k-points, bands at 5 k-points): 4.6 min on 16 vCPUs (AMD EPYC).", "Our DFT code, r²SCAN single point with band energies (24 atoms, 75 k-points, bands at 4 k-points): 12 s on 16 vCPUs (AMD EPYC).", "Our DFT code, r²SCAN DFPT Γ-point phonons, permittivity and Born charges with their ground state (24 atoms, 48 k-points, further k-points of its own for the field's response): 99 s on 16 vCPUs (AMD EPYC).", "pydefect, finite-size charge corrections, 18 runs: 2 to 3 s each on 4 vCPUs (AMD EPYC), summing to 41 s.", "Our DFT code, DD-RSH-CAM single point of a supercell, 5 runs (1 k-point): from 3.9 min (73 atoms) to 40 min (73 atoms, spin-polarised) on 4 vCPUs (Intel Xeon), summing to 60 min.", "Its runs, timed or not, include those on the perfect crystal, and the semilocal search for the defect's structures."]}}